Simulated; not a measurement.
{"formula": "NpSbSe4", "space_group": "C2/m", "property": "electric field gradients and quadrupole couplings", "method": {"name": "r²SCAN+rVV10", "program": "dft", "known_error": "In our tests on 74 crystals, none a known magnet or with a U, 83 quadrupole couplings lay typically 10% from the measured ones, but small ones can be far off, and in four salts with nearly degenerate d orbitals Fe's Mössbauer splittings were mostly 1.6 to 3 times too large."}, "notes": ["The gradients are for atoms at rest. Vzz is the tensor's principal value of largest size. A coupling is the size of eQVzz/h, for the isotope's tabulated quadrupole moment Q (Stone, IAEA, INDC(NDS)-0833, 2021). A site's number counts its element's sites in the structure's order.", "Spin–orbit coupling is left out, which can move the gradients at and beside Np and Sb. In our tests it moved some heavy elements' by next to nothing, and Bi's in Bi₂Se₃ by over half.", "The gradients are those of the magnetic state, whose order, uneven filling of the orbitals or slight distortion can give a site a gradient or an asymmetry that the structure's symmetry forbids. Where it makes a site's atoms differ, the largest is given. An NQR line leaves out the hyperfine field of that order, which would split it.", "The remaining notes are on the crystal's structure and ground state.", "A partly filled 5f shell has several states in r²SCAN, and a calculation can end in one that is up to 0.1 eV per atom above the lowest, with another gap and another ranking of the magnetic orders.", "The ground state's moments on neptunium are the spins alone, without the orbital moments that spin–orbit coupling brings. The real moments on neptunium, and their order, may be quite different, or they may vanish.", "r²SCAN puts the filled 5f levels of neptunium too high and the empty ones too low, which can close a gap.", "r²SCAN+rVV10 can give a metal moments that are too large, or that the real one lacks, and can choose the wrong order."], "caution": "Some of these results are doubtful; see the notes after them.", "structure": {"cell": {"a": 14.269, "b": 4.013, "c": 6.987, "beta": 120.11}, "sites": [["Np", "2a", 0, 0, 0], ["Sb", "2d", 0, 0.5, 0.5], ["Se", "4i", 0.129, 0, 0.7977], ["Se", "4i", 0.3738, 0, 0.6988]], "relaxed_in": "r²SCAN+rVV10", "starting_structure": "a guess, made by putting other elements into a known structure and scaling its cell"}, "values": {"sites": {"Np": {"Vzz_1e21_V_per_m2": null}, "Sb": {"Vzz_1e21_V_per_m2": 3.61, "asymmetry": 0.77, "Vzz_axis": "at 44° to its shortest bond (to Se)", "isotope": "121Sb", "quadrupole_coupling_size_MHz": 47.4, "highest_NQR_line_MHz": 13.0}, "Se1": {"Vzz_1e21_V_per_m2": -24.6, "asymmetry": 0.18}, "Se2": {"Vzz_1e21_V_per_m2": 23.6, "asymmetry": 0.03}}}, "ground_state": {"method": "r²SCAN+rVV10", "program": "dft", "energy_above_hull_meV_per_atom": 135, "magnetic_order": "antiferromagnetic"}, "notes_on_the_results": {"notes": ["In 10²¹ V/m², Vzz comes out as −10.9 (asymmetry 0.97) at Np. That isn't given as a value, since the f shell may be partly filled, and this calculation can't be relied on for which of its orbitals are filled.", "By Löwdin's projections, Sb's p orbital along the axis of Vzz holds 0.80 electrons, and the two across it 0.83 each on average. These counts move charge from anions to cations, so they compare only between sites with like neighbours, and to about 0.03 electron. In our tests an imbalance of under 0.2 electron followed the gradient poorly.", "At Se1 and Se2, a coarser mesh of k-points may change the gradient by up to a quarter, or by 0.04 × 10²¹ V/m² where it is small.", "Where the asymmetry is near 1, Vzz's sign and axis say little."]}, "run_times": {"this_property": ["r²SCAN+rVV10 single point with electric field gradients (12 atoms, 640 k-points, spin-polarised): 8.0 min on 32 vCPUs (Intel Xeon).", "r²SCAN+rVV10 single point with electric field gradients (12 atoms, 288 k-points, spin-polarised): 6.0 min on 16 vCPUs (Intel Xeon).", "r²SCAN+rVV10 single point (12 atoms, 288 k-points, spin-polarised): 2.7 min on 16 vCPUs (AMD EPYC).", "Together these used 6.6 vCPU-hours."]}}